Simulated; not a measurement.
{"series": "Permittivity and gap: perovskite ATiO₃, as a (111) film at −2% biaxial strain", "what_changes": "A", "about": "These values are gathered from the members' own records, and the series may have further members that aren't given here. A pair of members is compared in the methods that have both. The methods disagree on it if two put it in opposite orders, each by more than any stated margin, and it's otherwise too close to tell if one is within that margin. Signs are counted likewise. A percentage is null where the mean size is within the margin. Agreement between methods doesn't show that they're right.", "quantities": [{"quantity": "1000 over the static permittivity normal to the film", "methods_and_checks": [{"for": ["Ba", "Pb"], "about": "DFT in VASP at 0 K, in small ordered cells, from structures that the learned potential PET-MAD proposed. Each functional has its own relaxations. A ferroelectric cell's permittivity is that of one frozen domain. So a dopant or strain that makes it more polar can lower it here, and yet raise it at room temperature, by bringing the Curie point nearer. No such permittivity has a check against measurements. Of the checks against measurements that bear on such cells, r²SCAN+rVV10 passed 2 and missed 3, as the members' records say."}, {"for": ["Ca"], "about": "DFT in VASP at 0 K, in small ordered cells, from structures that the learned potential PET-MAD proposed. Each functional has its own relaxations. A ferroelectric cell's permittivity is that of one frozen domain. So a dopant or strain that makes it more polar can lower it here, and yet raise it at room temperature, by bringing the Curie point nearer. No such permittivity has a check against measurements. Of the checks against measurements that bear on such cells, r²SCAN+rVV10 passed 2 and missed 3, as the members' records say. Undoped CaTiO₃'s permittivity in r²SCAN+rVV10 is about 290 to 590 along its axes, against a measured 170 at room temperature (quoted by Železný and others)."}, {"for": ["Sr"], "about": "DFT in VASP at 0 K, in small ordered cells, from structures that the learned potential PET-MAD proposed. Each functional has its own relaxations. A ferroelectric cell's permittivity is that of one frozen domain. So a dopant or strain that makes it more polar can lower it here, and yet raise it at room temperature, by bringing the Curie point nearer. No such permittivity has a check against measurements. Of the checks against measurements that bear on such cells, r²SCAN+rVV10 passed 2 and missed 3, as the members' records say. Undoped SrTiO₃ is slightly ferroelectric here in r²SCAN+rVV10 and PBEsol, but not in the LDA, so a change that undoes this can raise its permittivity. The real crystal isn't polar even when cold, because of its ions' quantum motion, which is left out here."}], "members": [{"member": "Ba", "note": "By formal charges, its ions' shifts give a polarisation in µC/cm² of 19.6 in r²SCAN+rVV10, 18.8 in PBEsol and 11.8 in the LDA. Its own record lists a doubt.", "r²SCAN+rVV10": 22.5, "PBEsol": 18.1, "LDA": 7.4}, {"member": "Ca", "r²SCAN+rVV10": 4.9, "PBEsol": 3.8, "LDA": 7.7}, {"member": "Pb", "note": "By formal charges, its ions' shifts give a polarisation in µC/cm² of 44.2 in r²SCAN+rVV10, 44.6 in PBEsol and 40 in the LDA. Its own record lists a doubt.", "r²SCAN+rVV10": 13.6, "PBEsol": 10.6, "LDA": 20.2}, {"member": "Sr", "note": "Its own record lists a doubt.", "r²SCAN+rVV10": 2.2, "PBEsol": 1.1, "LDA": 4.5}], "agreement": {"margin": 0.4, "all methods": {"on_each_member's_sign": {"agree": 4, "disagree": 0}, "on_each_pair's_order": {"agree": 4, "disagree": 1, "too_close_to_tell": 1}}, "PBEsol against r²SCAN+rVV10": {"on_each_member's_sign": {"agree": 4, "disagree": 0}, "on_each_pair's_order": {"agree": 6, "disagree": 0}, "mean_difference": -2.4, "mean_absolute_difference_as_percent_of_the_mean_size": 22.2, "mean_absolute_difference_in_changes_between_members_as_percent_of_their_mean_size": 17.0}, "LDA against r²SCAN+rVV10": {"on_each_member's_sign": {"agree": 4, "disagree": 0}, "on_each_pair's_order": {"agree": 4, "disagree": 1, "too_close_to_tell": 1}, "mean_difference": -0.85, "mean_absolute_difference_as_percent_of_the_mean_size": 62.0, "mean_absolute_difference_in_changes_between_members_as_percent_of_their_mean_size": 94.3}}}, {"quantity": "1000 over the mean static permittivity", "methods_and_checks": [{"for": ["Ba", "Pb"], "about": "DFT in VASP at 0 K, in small ordered cells, from structures that the learned potential PET-MAD proposed. Each functional has its own relaxations. A ferroelectric cell's permittivity is that of one frozen domain. So a dopant or strain that makes it more polar can lower it here, and yet raise it at room temperature, by bringing the Curie point nearer. No such permittivity has a check against measurements. Of the checks against measurements that bear on such cells, r²SCAN+rVV10 passed 2 and missed 3, as the members' records say."}, {"for": ["Ca"], "about": "DFT in VASP at 0 K, in small ordered cells, from structures that the learned potential PET-MAD proposed. Each functional has its own relaxations. A ferroelectric cell's permittivity is that of one frozen domain. So a dopant or strain that makes it more polar can lower it here, and yet raise it at room temperature, by bringing the Curie point nearer. No such permittivity has a check against measurements. Of the checks against measurements that bear on such cells, r²SCAN+rVV10 passed 2 and missed 3, as the members' records say. Undoped CaTiO₃'s permittivity in r²SCAN+rVV10 is about 290 to 590 along its axes, against a measured 170 at room temperature (quoted by Železný and others)."}, {"for": ["Sr"], "about": "DFT in VASP at 0 K, in small ordered cells, from structures that the learned potential PET-MAD proposed. Each functional has its own relaxations. A ferroelectric cell's permittivity is that of one frozen domain. So a dopant or strain that makes it more polar can lower it here, and yet raise it at room temperature, by bringing the Curie point nearer. No such permittivity has a check against measurements. Of the checks against measurements that bear on such cells, r²SCAN+rVV10 passed 2 and missed 3, as the members' records say. Undoped SrTiO₃ is slightly ferroelectric here in r²SCAN+rVV10 and PBEsol, but not in the LDA, so a change that undoes this can raise its permittivity. The real crystal isn't polar even when cold, because of its ions' quantum motion, which is left out here."}], "members": [{"member": "Ba", "note": "By formal charges, its ions' shifts give a polarisation in µC/cm² of 19.6 in r²SCAN+rVV10, 18.8 in PBEsol and 11.8 in the LDA. Its own record lists a doubt.", "r²SCAN+rVV10": 15.9, "PBEsol": 13.5, "LDA": 6.4}, {"member": "Ca", "r²SCAN+rVV10": 6.0, "PBEsol": 4.4, "LDA": 8.5}, {"member": "Pb", "note": "By formal charges, its ions' shifts give a polarisation in µC/cm² of 44.2 in r²SCAN+rVV10, 44.6 in PBEsol and 40 in the LDA. Its own record lists a doubt.", "r²SCAN+rVV10": 5.6, "PBEsol": 5.4, "LDA": 5.5}, {"member": "Sr", "note": "Its own record lists a doubt.", "r²SCAN+rVV10": 3.4, "PBEsol": 1.8, "LDA": 5.3}], "agreement": {"margin": 0.3, "all methods": {"on_each_member's_sign": {"agree": 4, "disagree": 0}, "on_each_pair's_order": {"agree": 3, "disagree": 2, "too_close_to_tell": 1}}, "PBEsol against r²SCAN+rVV10": {"on_each_member's_sign": {"agree": 4, "disagree": 0}, "on_each_pair's_order": {"agree": 5, "disagree": 1}, "mean_difference": -1.45, "mean_absolute_difference_as_percent_of_the_mean_size": 18.8, "mean_absolute_difference_in_changes_between_members_as_percent_of_their_mean_size": 17.4}, "LDA against r²SCAN+rVV10": {"on_each_member's_sign": {"agree": 4, "disagree": 0}, "on_each_pair's_order": {"agree": 4, "disagree": 1, "too_close_to_tell": 1}, "mean_difference": -1.3, "mean_absolute_difference_as_percent_of_the_mean_size": 45.3, "mean_absolute_difference_in_changes_between_members_as_percent_of_their_mean_size": 100.3}}}, {"quantity": "the permittivity between fields of ±1 MV/cm normal to the film", "methods_and_checks": ["DFT in VASP at 0 K, in small ordered cells, from structures that the learned potential PET-MAD proposed. Each functional has its own relaxations. Of the checks against measurements that bear on such cells, r²SCAN+rVV10 passed none and missed 1, as the members' records say."], "members": [{"member": "Ba", "note": "The field switches it in the LDA. Its own record lists a doubt.", "r²SCAN+rVV10": 45.6, "PBEsol": 58.2, "LDA": 320.0}, {"member": "Ca", "r²SCAN+rVV10": 163.0, "PBEsol": 180.0, "LDA": 121.0}, {"member": "Pb", "note": "Its own record lists a doubt.", "r²SCAN+rVV10": 83.2, "PBEsol": 108.0, "LDA": 50.6}, {"member": "Sr", "note": "Its own record lists a doubt.", "r²SCAN+rVV10": 223.0, "PBEsol": 252.0, "LDA": 175.0}], "agreement": {"margin": 5.2, "all methods": {"on_each_member's_sign": {"agree": 4, "disagree": 0}, "on_each_pair's_order": {"agree": 3, "disagree": 3}}, "PBEsol against r²SCAN+rVV10": {"on_each_member's_sign": {"agree": 4, "disagree": 0}, "on_each_pair's_order": {"agree": 6, "disagree": 0}, "mean_difference": 20.9, "mean_absolute_difference_as_percent_of_the_mean_size": 16.2, "mean_absolute_difference_in_changes_between_members_as_percent_of_their_mean_size": 9.3}, "LDA against r²SCAN+rVV10": {"on_each_member's_sign": {"agree": 4, "disagree": 0}, "on_each_pair's_order": {"agree": 3, "disagree": 3}, "mean_difference": 37.9, "mean_absolute_difference_as_percent_of_the_mean_size": 77.1, "mean_absolute_difference_in_changes_between_members_as_percent_of_their_mean_size": 159.6}}}, {"quantity": "the gap, in eV", "methods_and_checks": ["DFT in VASP at 0 K, in small ordered cells, from structures that the learned potential PET-MAD proposed. Each functional has its own relaxations, but for the hybrids and any G₀W₀, which are on the r²SCAN+rVV10 structures. Of the checks against measurements that bear on such cells, HSE06 passed 1 and missed none, as the members' records say."], "members": [{"member": "Ba", "note": "Its own record lists a doubt.", "r²SCAN+rVV10": 2.59, "PBEsol": 2.15, "LDA": 1.93, "HSE06": 3.69, "dielectric-dependent hybrid": 3.64}, {"member": "Ca", "r²SCAN+rVV10": 2.83, "PBEsol": 2.39, "LDA": 2.38, "HSE06": 3.96, "dielectric-dependent hybrid": 3.87}, {"member": "Pb", "note": "Its own record lists a doubt.", "r²SCAN+rVV10": 2.19, "PBEsol": 1.88, "LDA": 1.83, "HSE06": 3.06, "dielectric-dependent hybrid": 2.88}, {"member": "Sr", "note": "Its own record lists a doubt.", "r²SCAN+rVV10": 2.36, "PBEsol": 1.98, "LDA": 1.99, "HSE06": 3.48, "dielectric-dependent hybrid": 3.39}], "agreement": {"margin": 0.02, "all methods": {"on_each_member's_sign": {"agree": 4, "disagree": 0}, "on_each_pair's_order": {"agree": 5, "disagree": 1}}, "PBEsol against r²SCAN+rVV10": {"on_each_member's_sign": {"agree": 4, "disagree": 0}, "on_each_pair's_order": {"agree": 6, "disagree": 0}, "mean_difference": -0.392, "mean_absolute_difference_as_percent_of_the_mean_size": 15.7, "mean_absolute_difference_in_changes_between_members_as_percent_of_their_mean_size": 20.9}, "LDA against r²SCAN+rVV10": {"on_each_member's_sign": {"agree": 4, "disagree": 0}, "on_each_pair's_order": {"agree": 5, "disagree": 1}, "mean_difference": -0.46, "mean_absolute_difference_as_percent_of_the_mean_size": 18.5, "mean_absolute_difference_in_changes_between_members_as_percent_of_their_mean_size": 45.6}, "HSE06 against r²SCAN+rVV10": {"on_each_member's_sign": {"agree": 4, "disagree": 0}, "on_each_pair's_order": {"agree": 6, "disagree": 0}, "mean_difference": 1.06, "mean_absolute_difference_as_percent_of_the_mean_size": 42.3, "mean_absolute_difference_in_changes_between_members_as_percent_of_their_mean_size": 37.2}, "dielectric-dependent hybrid against r²SCAN+rVV10": {"on_each_member's_sign": {"agree": 4, "disagree": 0}, "on_each_pair's_order": {"agree": 6, "disagree": 0}, "mean_difference": 0.953, "mean_absolute_difference_as_percent_of_the_mean_size": 38.2, "mean_absolute_difference_in_changes_between_members_as_percent_of_their_mean_size": 50.7}}}]}